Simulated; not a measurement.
{"formula": "BaSn(SO4)2", "space_group": "P-3", "property": "electric field gradients and quadrupole couplings", "method": {"name": "r²SCAN", "program": "dft", "known_error": "In our tests on 74 crystals, 83 quadrupole couplings of various elements lay typically 10% from the measured ones, and within 25% four times in five, though small ones can be far off."}, "notes": ["The gradients are for atoms at rest. Vzz is the tensor's principal value of largest size. A coupling is the size of eQVzz/h, for the isotope's tabulated quadrupole moment Q (Stone, IAEA, INDC(NDS)-0833, 2021). A site's number counts its element's sites in the structure's order.", "Spin–orbit coupling is left out, which can move the gradients at and beside Sn. In our tests it moved some heavy elements' by next to nothing, and Bi's in Bi₂Se₃ by over half.", "The remaining notes are on the crystal's structure and ground state.", "The gap in r²SCAN is typically 20 to 30% too narrow, by our tests."], "values": {"sites": {"Ba": {"Vzz_1e21_V_per_m2": -3.18, "asymmetry": 0.0, "isotope": "137Ba", "quadrupole_coupling_size_MHz": 18.1, "highest_NQR_line_MHz": 9.07}, "Sn": {"Vzz_1e21_V_per_m2": -4.66, "asymmetry": 0.0}, "S": {"Vzz_1e21_V_per_m2": -0.48, "asymmetry": 0.0, "isotope": "33S", "quadrupole_coupling_size_MHz": 0.803, "highest_NQR_line_MHz": 0.402}, "O1": {"Vzz_1e21_V_per_m2": 12.9, "asymmetry": 0.0, "Vzz_axis": "along c (towards a neighbouring S)", "isotope": "17O", "quadrupole_coupling_size_MHz": 7.97, "highest_NQR_line_MHz": 2.39}, "O2": {"Vzz_1e21_V_per_m2": 13.5, "asymmetry": 0.14, "Vzz_axis": "towards a neighbouring S", "isotope": "17O", "quadrupole_coupling_size_MHz": 8.33, "highest_NQR_line_MHz": 2.49}}}, "structure": {"cell": {"a": 5.154, "c": 8.264}, "sites": [["Ba", "1a", 0, 0, 0], ["Sn", "1b", 0, 0, 0.5], ["S", "2d", "1/3", "2/3", 0.2274], ["O", "2d", "1/3", "2/3", 0.0482], ["O", "6g", 0.0926, 0.3704, 0.2849]], "relaxed_in": "r²SCAN", "starting_structure": "a calculated one from the Alexandria database"}, "ground_state": {"method": "r²SCAN", "program": "dft", "energy_above_hull_meV_per_atom": 91, "magnetic_order": "none"}, "notes_on_the_results": {"notes": ["By Löwdin's projections, O1's p orbital along the axis of Vzz holds 1.44 electrons, and the two across it 1.76 each on average; O2's p orbital along the axis of Vzz holds 1.44 electrons, and the two across it 1.78 each on average. These counts move charge from anions to cations, so they compare only between sites with like neighbours, and to about 0.03 electron. In our tests such counts followed large changes of a gradient, but not always those of about 10%."]}, "run_times": {"this_property": ["r²SCAN single point with electric field gradients (12 atoms, 245 k-points): 10 s on 4 vCPUs (AMD EPYC).", "r²SCAN single point (12 atoms, 245 k-points): 16 s on 4 vCPUs (AMD EPYC).", "Together these used 1.7 vCPU-minutes."]}}